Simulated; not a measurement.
{"formula": "BaTaNbS6", "space_group": "P3", "property": "lattice thermal conductivity", "of": {"temperature_K": 300}, "method": {"name": "the phonons' Boltzmann equation with three-phonon, four-phonon and isotope scattering, and wave-like tunnelling between branches, on forces from r²SCAN+rVV10", "program": "The DFT code, phono3py 4.13 and FourPhonon 1.3, with our own scripts for the force constants", "known_error": "In our test of r²SCAN near 300 K on 7 crystals with such strongly damped phonons, it was typically a factor of 1.4 from the measured value, and mostly too low."}, "notes": ["Ta and Nb are ordered here on sites with like surroundings, over which a real sample may mix them at random. The conductivity is the ordered model's. Scattering by disorder is left out, so the disordered alloy's may be several times lower, above all where it mixes unlike masses.", "The conductivity is a mean over directions, for the perfect lattice as it is at 0 K, whether or not that survives to this temperature.", "The force constants were fitted to the forces in 158 randomly displaced supercells, with Born charges found by perturbation theory with r²SCAN.", "The strongest bonds set the cubic forces' share, which says little of a loosely held atom.", "The carriers' medians are weighted by the heat that each mode carries, and that of the free path needn't be the product of the other two. These medians follow whichever modes still carry the heat, so more scattering can raise them.", "Branches are counted from the lowest at each wavevector.", "The phonons' mesh has 1,331 wavevectors, and a listed mode's share of the heat is that of all its equivalent wavevectors together. The modes nearest Γ also stand for the longer waves that the mesh misses, so their shares, and those of the lowest frequencies, depend on the mesh.", "Tunnelling between branches is in the conductivity, and is left out of the shares of the heat and of the medians.", "An element's sites are numbered in the order in which the structure lists them.", "Wavevectors q are in the reciprocal axes of the conventional cell.", "The values leave out spin–orbit coupling.", "The remaining notes are on the crystal's structure and ground state.", "The gap in r²SCAN+rVV10 is typically 20 to 30% too narrow, by our tests."], "caution": "Some of these results are doubtful; see the notes after them.", "structure": {"cell": {"a": 6.335, "c": 6.305}, "sites": [["Ba", "1a", 0, 0, 0], ["Ta", "1b", "1/3", "2/3", 0.3879], ["Nb", "1c", "2/3", "1/3", 0.4125], ["S", "3d", 0.0043, 0.3545, 0.6054], ["S", "3d", 0.478, 0.4741, 0.1413]], "relaxed_in": "r²SCAN+rVV10", "starting_structure": "a calculated one from the Alexandria database"}, "values": {"conductivity_W_per_m_K": 0.76, "conductivity_by_axis_W_per_m_K": {"a": 0.85, "b": 0.85, "c": 0.58}, "isotopically_pure_conductivity_W_per_m_K": 0.76, "conductivity_in_100_nm_grains_W_per_m_K": 0.66, "conductivity_by_axis_within_one_100_nm_grain_W_per_m_K": {"a": 0.76, "b": 0.76, "c": 0.46}, "frequency_below_which_heat_is_carried_in_100_nm_grains_cm-1": {"50%": 32, "90%": 144}, "percent_of_heat_by_the_lowest_three_branches_in_100_nm_grains": 69, "lattice_thermal_diffusivity_mm2_per_s": 0.49, "isochoric_heat_capacity_MJ_per_m3_K": 1.54, "heat_carriers": {"median_free_path_nm": 9.0, "median_speed_km_per_s": 1.7, "median_lifetime_ps": 5.0, "percent_of_heat_capacity_that_carries_half_the_heat": 0.86}, "frequency_below_which_heat_is_carried_cm-1": {"50%": 27, "90%": 99}, "percent_of_heat_by_frequency_cm-1": {"0 to 50": 73, "50 to 100": 17, "100 to 150": 2, "150 to 200": 2, "200 to 250": 1, "250 to 300": 1, "over 300": 4}, "percent_of_heat_by_branch": {"1": 23, "2": 29, "3": 23, "4": 3, "5": 3, "6": 4, "7 to 27": 16}, "modes_that_carry_the_most_heat": [{"branch": 3, "at": "q = (0, 0, 1/11)", "equivalent_wavevectors": 2, "frequency_cm-1": 15, "speed_km_per_s": 3.0, "lifetime_ps": 62, "percent_of_heat": 4.7}, {"branch": 2, "at": "q = (1/11, 0, 0)", "equivalent_wavevectors": 6, "frequency_cm-1": 13, "speed_km_per_s": 2.3, "lifetime_ps": 29, "percent_of_heat": 4.3}, {"branch": 3, "at": "q = (1/11, 0, 0)", "equivalent_wavevectors": 6, "frequency_cm-1": 23, "speed_km_per_s": 4.0, "lifetime_ps": 10.0, "percent_of_heat": 4.3}, {"branch": 2, "at": "q = (1/11, 0, 1/11)", "equivalent_wavevectors": 6, "frequency_cm-1": 14, "speed_km_per_s": 2.4, "lifetime_ps": 25, "percent_of_heat": 3.1}, {"branch": 3, "at": "q = (0, 1/11, 1/11)", "equivalent_wavevectors": 6, "frequency_cm-1": 25, "speed_km_per_s": 3.8, "lifetime_ps": 8.2, "percent_of_heat": 2.6}, {"branch": 1, "at": "q = (1/11, 0, 1/11)", "equivalent_wavevectors": 6, "frequency_cm-1": 13, "speed_km_per_s": 2.1, "lifetime_ps": 26, "percent_of_heat": 2.6}, {"branch": 3, "at": "q = (1/11, 0, 1/11)", "equivalent_wavevectors": 6, "frequency_cm-1": 25, "speed_km_per_s": 3.7, "lifetime_ps": 7.9, "percent_of_heat": 2.5}, {"branch": 2, "at": "q = (0, 1/11, 1/11)", "equivalent_wavevectors": 6, "frequency_cm-1": 14, "speed_km_per_s": 1.9, "lifetime_ps": 22, "percent_of_heat": 1.9}], "heat_capacity_weighted_anharmonic_linewidth_percent_of_frequency": 5.3, "cubic_forces_at_classical_thermal_displacements_percent_of_harmonic": 19, "four_phonon_percent_of_heat_carrying_phonons_scattering": 15, "tunnelling_percent_of_conductivity": 23}, "ground_state": {"method": "r²SCAN+rVV10", "program": "dft", "energy_above_hull_meV_per_atom": 69, "magnetic_order": "none"}, "notes_on_the_results": {"notes": ["The conductivity would be 14% higher without four-phonon scattering, and 1% lower in the relaxation-time approximation.", "Our own correction for the longest sound waves, which phono3py's mesh samples poorly, gives 10% of the conductivity.", "The grains' walls are taken to scatter every phonon. The conductivity in grains includes 0.18 W/(m K) of tunnelling, which was calculated again with the walls' scattering added to the modes' widths. The values by axis within one grain include tunnelling.", "Tunnelling isn't calculated again for the mean values without four-phonon scattering and with one isotope of each element, but is held at 0.18 W/(m K).", "By the fitted force constants, the lowest optical mode at Γ is 54 cm⁻¹, moving the atoms mostly along c, with 37% of its kinetic energy on Nb, 24% on S (13% on S1 and 10% on S2), 21% on Ba and 18% on Ta; and the lowest mode of the waves that double the cell, at M, is 22 cm⁻¹, with 44% of its kinetic energy on S (27% on S1 and 17% on S2), 41% on Ta and 15% on Nb. Under 40 cm⁻¹ the fit can be off by tens of cm⁻¹, and can hide a weak instability. A mode can be low because its atoms are heavy, so these shares needn't show which atom is held most loosely.", "At 300 K its phonons are strongly damped. Heat then also shifts their frequencies, which is left out, and can change the value by a third or more.", "A separate calculation of its harmonic spectrum, by frozen waves, found no imaginary mode at its own wavevectors.", "The remaining notes are on the crystal's structure and ground state.", "The crystal's relaxation moved far from the starting structure."]}, "run_times": {"this_property": ["Drawing of randomly displaced supercells: 1 s on 4 vCPUs (AMD EPYC).", "r²SCAN+rVV10 single point, 144 runs: from 5 s (27 atoms, 12 k-points) to 30 s (45 atoms, 2×2×2 k-mesh) on 16 vCPUs, summing to 24 min.", "r²SCAN+rVV10 single point, 18 runs (27 atoms): from 16 s (2×2×2 k-mesh) to 23 s (9 k-points) on 4 vCPUs (Intel Xeon), summing to 5.8 min.", "r²SCAN DFPT permittivity and Born charges with their ground state (9 atoms, 5×5×5 k-mesh, further k-points of its own for the field's response): 12 s on 16 vCPUs (Intel Xeon).", "phono3py and FourPhonon, phonon Boltzmann transport with three-phonon scattering and randomly sampled four-phonon processes, after a fit of force constants to given forces (9 atoms, 1,331 three-phonon q-points): 5.1 min on 16 vCPUs (Intel Xeon).", "Together these used 8.3 vCPU-hours."]}}